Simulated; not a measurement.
{"formula": "Sc3GaO6", "space_group": "R-3", "property": "relaxed structure and formation energy", "method": {"name": "r²SCAN", "program": "dft", "known_error": "On oxides and halides in our tests, it missed measured formation enthalpies by 0.07 eV per atom and volumes by 1% on average. Its competing phases and elements may have used any of our builds. Put on one zero, their energies agreed within 0.13 meV per atom in nine of ten, but about one magnetic run in fifty ended in another state."}, "notes": ["A learned potential took the relaxation's first steps, and DFT finished it. No distortion of lower symmetry was looked for, except any that an order of spins or orbitals brings, so the crystal may be unstable against one.", "The hull is built from a list of measured and predicted phases of these elements, in the same method. Most of those were relaxed by a learned potential and then loosely by DFT, which in a few left the potential's cell as it was.", "In our tests the cohesive energies of 22 transition metals missed by 0.4 eV per atom on average, and a compound carries its elements' errors in proportion.", "A label such as Ga1 counts that element's sites, in the structure's order.", "The formation energy is relative to hcp Sc (ferromagnetic in r²SCAN, unlike the real metal; the moments lower that metal by about 40 meV per Sc atom), α-Ga and O₂ molecules.", "The gap in r²SCAN is typically 20 to 30% too narrow, by our tests."], "caution": "Some of these results are doubtful; see the notes after them.", "structure": {"cell": {"a": 8.773, "c": 10.228}, "sites": [["Sc", "18f", 0.0421, 0.2673, 0.2057], ["Ga", "3a", 0, 0, 0], ["Ga", "3b", 0, 0, 0.5], ["O", "18f", 0.0253, 0.2077, 0.4006], ["O", "18f", 0.0272, 0.1867, 0.8791]], "relaxed_in": "r²SCAN", "before_relaxation": {"source": "a calculated one from the Alexandria database", "space_group": "R-3", "cell": {"a": 8.854, "c": 10.339}, "sites": [["Sc", "18f", 0.0418, 0.2671, 0.2064], ["Ga", "3a", 0, 0, 0], ["Ga", "3b", 0, 0, 0.5], ["O", "18f", 0.0255, 0.209, 0.4008], ["O", "18f", 0.0273, 0.1866, 0.8779]]}}, "values": {"formation_energy_eV_per_atom": -3.404, "energy_above_hull_meV_per_atom": 11, "cohesive_energy_eV_per_atom": 6.6, "band_gap_eV": 4.96, "gap_is_direct": false, "least_direct_gap_eV": 5.06, "density_g_per_cm3": 4.39, "volume_Å3_per_atom": 11.36, "magnetic_order": "none", "dimensions_of_bonding": 3, "is_polar": false, "nearest_neighbours_Å": {"Ga–O": 1.97, "Sc–O": 2.05}, "neighbours": {"Sc": "6 O at 2.05 to 2.18 Å", "Ga1": "6 O at 1.97 Å [GaO₆ octahedron, angles 85 to 95°]", "Ga2": "6 O at 2.00 Å [GaO₆ octahedron, angles 84 to 96°]", "O1": "1 Ga at 2.00 Å and 3 Sc (1 at 2.05, 1 at 2.17 and 1 at 2.18 Å)", "O2": "1 Ga at 1.97 Å and 3 Sc (1 at 2.09, 1 at 2.11 and 1 at 2.14 Å)"}, "shortest_distances_of_other_pairs_Å": {"Sc–Ga": 3.03, "Sc–Sc": 3.23}, "lowest_mixture_of_other_formulas": [{"formula": "Sc2O3", "space_group": "Ia-3", "share_of_atoms": 0.5, "formation_energy_eV_per_atom": -3.857, "structure_is_from": "the Materials Project"}, {"formula": "ScGaO3", "space_group": "P6_3cm", "share_of_atoms": 0.5, "formation_energy_eV_per_atom": -2.973, "structure_is_from": "the Materials Project"}], "energy_above_that_mixture_meV_per_atom": 11}, "notes_on_the_results": {"notes": ["Through its 6 O, Sc shares edges with 4 Sc and 2 Ga, and corners with 4 Sc (Sc–O–Sc 122 to 126°) and 2 Ga. Through its 6 O, each Ga shares edges with 6 Sc, and corners with 6 Sc.", "Learned potentials relaxed some other structures of this formula and put them higher, and DFT didn't calculate them, so one may still be lower. The nearest is in space group Cmc2_1, and is estimated to lie about 50 meV per atom higher.", "The relaxed crystal is itself among the listed phases, one from Alexandria.", "No moments survive from a start with parallel spins.", "The band gap is indirect, from the zone-boundary point k = (0.5, 0.5, 0) to a point near k = (0, 0, 0.4). The least direct gap lies at the zone-boundary point k = (0.5, 0.5, 0). Here k is in the reciprocal axes of the conventional cell."]}, "run_times": {"relaxation_and_ground_state": ["The learned potential PET-MAD, first guess at the structure, which DFT may not use (20 atoms): 11 s on 4 vCPUs (AMD EPYC).", "r²SCAN single point, 2 runs (20 atoms): 13 s (196 k-points) and 14 s (54 k-points, spin-polarised) on 4 vCPUs.", "r²SCAN relaxation (20 atoms, 54 k-points, 5 steps): 13 s on 4 vCPUs (Intel Xeon Platinum 8488C).", "r²SCAN single point with band energies, 3 runs (20 atoms, 54 k-points): from 9 s (bands at 39 k-points) to 25 s (bands at 64 k-points) on 4 vCPUs, summing to 43 s.", "Together these used 6.3 vCPU-minutes."]}}